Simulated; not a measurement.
{"formula": "Y3ONSe2", "space_group": "C2/m", "property": "large polarons", "method": {"name": "r²SCAN, by Fröhlich's model and Feynman's solution of it, from the band masses, the Born charges and the vibrations at Γ", "program": "dft", "known_error": "In our tests on six simple semiconductors and halides, the electrons' coupling lay within 20% of the value that follows from measurements in five (listed by Devreese, arXiv:cond-mat/0004497) and was half of it in CuCl (whose measured phonon we took from memory), and holes, edges of d or f bands and compounds of Pb, Bi or Po weren't tested."}, "notes": ["Spin–orbit coupling is left out. Where an edge is made of the levels of Se, other than s levels, it can change that carrier's mass severalfold, and the other values change with the mass.", "Masses are in electron masses, at the polar phonons' energy from each band edge, and α is the Fröhlich coupling. The model leaves out short-range forces, which can trap a carrier whatever its α.", "Here k is in the reciprocal vectors of the cell that is given.", "The remaining notes are on the crystal's structure and ground state.", "The gap in r²SCAN is typically 20 to 30% too narrow, by our tests."], "structure": {"cell": {"a": 15.497, "b": 3.902, "c": 9.721, "beta": 98.17}, "sites": [["Y", "4i", 0.0478, 0, 0.2573], ["Y", "4i", 0.1939, 0, 0.6751], ["Y", "4i", 0.393, 0, 0.0564], ["O", "4i", 0.4622, 0, 0.8627], ["N", "4i", 0.0948, 0, 0.8103], ["Se", "4i", 0.2145, 0, 0.1495], ["Se", "4i", 0.3695, 0, 0.5301]], "relaxed_in": "r²SCAN", "starting_structure": "a calculated one, made by putting other elements into a structure from the Materials Project or the Crystallography Open Database and relaxing it with the learned potential PET-OMat"}, "values": {"electron_frohlich_coupling": 2.32, "electron_polaron_binding_meV": 99, "electron_polaron_mass_m_e": 2.0, "hole_frohlich_coupling": 2.26, "hole_polaron_binding_meV": 98, "hole_polaron_mass_m_e": 2.2, "mean_longitudinal_polar_phonon_meV": 42}, "ground_state": {"method": "r²SCAN", "program": "dft", "energy_above_hull_meV_per_atom": 2, "magnetic_order": "none"}, "notes_on_the_results": {"notes": ["ε∞ is 5.92 and ε₀ is 14.9, and 1/ε∞ − 1/ε₀, as a mean over directions, is 0.101. The longitudinal polar modes that screen most lie between 16 and 80 meV. One mean stands for them only roughly.", "Electrons, at the zone-boundary point k = (1, 0, 0): the conductivity mass is 1.0, and α uses ⟨√m⟩² = 1.4. Summed over the polar modes, α is 2.32, and with a mean phonon of 41 meV the length √(ħ/2mω) is 8.1 Å. The polaron is bound by 98.6 meV, and its mass is 2.0. With the band's anisotropy, the coupling is taken to add to the polaron's mass as α = 3.12 would in a round band. By direction and band, the masses run from about 0.43 to 4.0 or more, so one mass stands for them only roughly.", "Holes, at the zone-boundary point k = (0, 0, 0.5): the conductivity mass is 1.2, and α uses ⟨√m⟩² = 1.4. Summed over the polar modes, α is 2.26, and with a mean phonon of 42 meV the length √(ħ/2mω) is 8.0 Å. The polaron is bound by 97.7 meV, and its mass is 2.2. With the band's anisotropy, the coupling is taken to add to the polaron's mass as α = 2.79 would in a round band. By direction and band, the masses run from about 0.64 to 3.6 or more, so one mass stands for them only roughly."]}, "run_times": {"this_property": ["r²SCAN DFPT Γ-point phonons, permittivity and Born charges with their ground state (14 atoms, 60 k-points, further k-points of its own for the field's response): 76 s on 16 vCPUs (AMD EPYC).", "r²SCAN single point with band energies, 2 runs (14 atoms, 36 k-points, bands at 105 k-points): 13 to 14 s each on 16 vCPUs (AMD EPYC).", "r²SCAN single point with band energies, 3 runs (14 atoms, 36 k-points): from 12 s (bands at 9 k-points) to 12 s (bands at 1 k-point) on 4 vCPUs (AMD EPYC), summing to 36 s.", "Together these used 30 vCPU-minutes."]}}